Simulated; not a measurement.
{"material": "GaN with In on 33.3% of the cation sites, as a (0001) film at +1% biaxial strain", "wanted": "its permittivity, stiffness and piezoelectric constants", "series": ["GaN with 16 X on cation sites, in a cell of 48 formula units, as a film at +1% strain: the element X changes", "GaN with n In on cation sites, in a cell of 48 formula units, as a film at +1% strain: the number n changes", "GaN with 16 In on cation sites, in a cell of 48 formula units, as a film: the strain changes"], "method": "Plane-wave PAW DFT in our DFT code, at 0 K, in a neutral periodic cell of 48 formula units, Ga32In16N48, with a smooth cutoff centred at 570 eV (510 in HSE06). Structures were searched with the learned potential PET-MAD, and relaxed on the forces of r²SCAN+rVV10. The cations are in one fixed quasi-random arrangement. The film is a bulk cell with no surfaces, whose plane is held at this strain from the same composition's stress-free wurtzite phase (positive is tensile). Its height is free. Values in r²SCAN, PBEsol and LDA are each relaxed again in that functional, on its own lattice. Gaps are between the last filled and the first empty level on four k-points that include Γ, after a search for lower electronic states, and HSE06's are on the r²SCAN+rVV10 structures. Optical permittivities and Born charges are by perturbation theory, on k-points that our DFT code refines. The ions' harmonic response, the stiffness and the Berry phases are by finite differences on a shifted 2×2×2 k-mesh.", "definitions": "Permittivities are relative and at fixed strain, stiffnesses are at fixed field, and piezoelectric constants are the proper ones. All are those of one domain, with no part from moving walls, hopping defects or a change of phase. Axis 3 is c, from a cation to the anion that it bonds along c, and the tensors are averaged about it. d33f = e33/C33 and e31f = e31 − e33·C13/C33 are a clamped film's, kt² = e33²/(e33² + ε₀·ε33·C33), and the sound speed is the longitudinal one at open circuit. Stiffnesses are the slopes of the stress in the strained state, and C13 is that of σ3. The effective polar frequency is that at which one vibration with all the Born charges' strength would give the ions' part of the permittivity. The shifts are means along axis 3, for a field or a strain along it, and linearity is tested only there. Coordinations are Hoppe's effective ones.", "known_errors": ["Mean errors of r²SCAN+rVV10 against measurements at room temperature, with marks that were set beforehand: undoped wurtzites' stiffness, 5% on 15 values (mark 10%); undoped wurtzites' piezoelectric constants, 17% on 6 values (mark 20%); undoped wurtzites' static permittivity, 8% on 5 values (mark 15%); d33 in wurtzite alloys other than AlScN, 57% on 4 values (mark 30%), which misses; their gain in d33, 37% on 6 changes with doping (mark 50%); wurtzites' optical permittivity, 12% on 11 values (mark 10%) and 37% on 5 changes with doping (mark 50%), which misses.", "For GaN alone, the sizes were off by these amounts: static permittivity +0 to +1% (2 values); stiffness −2 to +5% (5 values); optical permittivity +1% (1 value).", "Most alloys' measured values are films' or resonators', and laboratories differ by up to about half, so that error may not all be the method's. Strained films, GaN's piezoelectric constants and hosts other than AlN, GaN and ZnO weren't checked against measurements.", "Against denser k-meshes, in three alloys, the semilocal permittivities, stiffnesses and e33 moved by 0.2% at most, and the shears' e by under 2%.", "In 8 polar cells VASP, along our DFT code's patterns of shifts, differed on average by 12.6% in the ions' part of ε33, 1.2% in e33 and 0.3% in C33.", "In 12 nitride alloys, the standard deviation between two or three quasi-random arrangements was 0 to 8% in e33, 1 to 12% in d33f and 0 to 5% in ε33."], "phases": {"wurtzite": {"static_permittivity_33": {"r²SCAN+rVV10": 12.05, "r²SCAN": 12.15, "PBEsol": 13.05, "LDA": 12.36}, "static_permittivity_11": {"r²SCAN+rVV10": 11.03, "r²SCAN": 11.12, "PBEsol": 11.92, "LDA": 11.33}, "optical_permittivity_33": {"r²SCAN+rVV10": 6.37, "r²SCAN": 6.37, "PBEsol": 7.18, "LDA": 6.81}, "optical_permittivity_11": {"r²SCAN+rVV10": 6.25, "r²SCAN": 6.25, "PBEsol": 7.01, "LDA": 6.66}, "e33_C_per_m2": {"r²SCAN+rVV10": 1.12, "r²SCAN": 1.05, "PBEsol": 1.05, "LDA": 1.11}, "e31_C_per_m2": {"r²SCAN+rVV10": -0.42, "r²SCAN": -0.38, "PBEsol": -0.4, "LDA": -0.44}, "e15_C_per_m2": {"r²SCAN+rVV10": -0.31, "r²SCAN": -0.28, "PBEsol": -0.29, "LDA": -0.32}, "d33f_pm_per_V": {"r²SCAN+rVV10": 3.63, "r²SCAN": 3.44, "PBEsol": 3.56, "LDA": 3.52}, "e31f_C_per_m2": {"r²SCAN+rVV10": -0.77, "r²SCAN": -0.7, "PBEsol": -0.72, "LDA": -0.78}, "thickness_coupling_kt2_percent": {"r²SCAN+rVV10": 3.7, "r²SCAN": 3.3, "PBEsol": 3.1, "LDA": 3.5}, "C33_GPa": {"r²SCAN+rVV10": 309, "r²SCAN": 305, "PBEsol": 294, "LDA": 316}, "C11_GPa": {"r²SCAN+rVV10": 290, "r²SCAN": 287, "PBEsol": 274, "LDA": 293}, "C12_GPa": {"r²SCAN+rVV10": 115, "r²SCAN": 111, "PBEsol": 107, "LDA": 116}, "C13_GPa": {"r²SCAN+rVV10": 96, "r²SCAN": 92, "PBEsol": 90, "LDA": 97}, "C44_GPa": {"r²SCAN+rVV10": 78, "r²SCAN": 79, "PBEsol": 74, "LDA": 78}, "sound_speed_along_c_km_per_s": {"r²SCAN+rVV10": 7.06, "r²SCAN": 7.03, "PBEsol": 6.89, "LDA": 7.05}, "gap_eV": {"r²SCAN+rVV10": 1.27, "r²SCAN": 1.27, "PBEsol": 0.88, "LDA": 1.06, "HSE06": 2.07}, "lattice_constants_A": {"r²SCAN+rVV10": [3.328, 5.316], "r²SCAN": [3.337, 5.329], "PBEsol": [3.332, 5.327], "LDA": [3.301, 5.28]}, "what_explains_them_in_r²SCAN+rVV10": {"c_over_a": 1.597, "mean_u": 0.3806, "least_and_most_buckling_of_a_column_A": [0.49, 0.73], "volume_per_cation_site_A3": 25.5, "density_g_per_cm3": 6.431, "by_element": {"Ga": {"coordination": 4.0, "bond_A": 1.97, "bader_charge_e": 1.65, "born_charge_11_33_e": [2.71, 2.81], "shift_against_N_pm_per_MV_per_cm": 0.25, "shift_against_N_pm_per_percent_of_strain": 0.82}, "In": {"coordination": 4.0, "bond_A": 2.14, "bader_charge_e": 1.56, "born_charge_11_33_e": [2.79, 2.98], "shift_against_N_pm_per_MV_per_cm": 0.33, "shift_against_N_pm_per_percent_of_strain": 1.53}, "N": {"coordination": 3.8, "bond_A": 2.009, "bader_charge_e": -1.62, "born_charge_11_33_e": [-2.74, -2.87]}}, "mean_stress_in_the_plane_GPa": 3.6, "effective_polar_frequency_11_33_per_cm": [504, 484], "ions'_part_of_the_permittivity_33": {"linear": 5.67, "between fields of ±1 MV/cm": 5.67}, "with_the_ions_clamped": {"e33_C_per_m2": -0.81, "C33_GPa": 389}, "ions'_part_of_e33_C_per_m2": {"linear": 1.93, "between strains of ±0.5%": 1.93}}}}, "changes": {"from": "GaN with In on 33.3% of the cation sites, as a (0001) film at 0% biaxial strain", "the wurtzite phase's static permittivity along c": {"r²SCAN+rVV10": 0.2, "r²SCAN": 0.19, "PBEsol": 0.25, "LDA": 0.21, "methods_agree_on_the_sign": "yes"}, "the wurtzite phase's e33, in C/m²": {"r²SCAN+rVV10": 0.14, "r²SCAN": 0.14, "PBEsol": 0.14, "LDA": 0.13, "methods_agree_on_the_sign": "yes"}, "the wurtzite phase's d33 with its plane clamped, in pm/V": {"r²SCAN+rVV10": 0.64, "r²SCAN": 0.62, "PBEsol": 0.64, "LDA": 0.6, "methods_agree_on_the_sign": "yes"}, "the wurtzite phase's thickness coupling kt², in %": {"r²SCAN+rVV10": 1.0, "r²SCAN": 0.9, "PBEsol": 0.8, "LDA": 0.9, "methods_agree_on_the_sign": "yes"}, "the wurtzite phase's C33, in GPa": {"r²SCAN+rVV10": -19, "r²SCAN": -19, "PBEsol": -19, "LDA": -19, "methods_agree_on_the_sign": "yes"}}, "r²SCAN+rVV10_structure_of_the_wurtzite_phase": {"cell_A": [[9.985, 0.0, 0.0], [0.0, 11.53, 0.0], [0.0, 0.0, 10.632]], "fractional_positions": {"Ga": "0.9978 0.0083 0.9981; 0.1640 0.2464 0.9997; 0.9974 0.1612 0.2485; 0.9942 0.0063 0.5005; 0.1567 0.2513 0.5007; 0.9952 0.1682 0.7497; 0.1606 0.4134 0.7512; 0.9955 0.6719 0.2584; 0.1588 0.9237 0.2521; 0.9925 0.4972 0.5079; 0.9942 0.6671 0.7449; 0.1580 0.9200 0.7507; 0.3318 0.1671 0.2559; 0.5051 0.4112 0.2516; 0.5085 0.2494 0.4939; 0.3367 0.4962 0.0020; 0.5033 0.7463 0.9964; 0.5057 0.9198 0.2549; 0.5110 0.7517 0.5048; 0.5057 0.9134 0.7465; 0.8325 0.2471 0.9951; 0.6703 0.1624 0.2564; 0.6727 0.9988 0.5008; 0.8333 0.2483 0.5031; 0.6731 0.1636 0.7430; 0.8326 0.4144 0.7479; 0.6633 0.4997 0.9968; 0.8370 0.9207 0.2568; 0.6734 0.5007 0.5043; 0.8315 0.7512 0.5042; 0.6729 0.6687 0.7479; 0.8374 0.9199 0.7441", "In": "0.1636 0.4118 0.2482; 0.9972 0.4944 0.9925; 0.1610 0.7532 0.0014; 0.1602 0.7541 0.4981; 0.3337 0.9968 0.0045; 0.5032 0.2525 0.0059; 0.3360 0.0013 0.4945; 0.3305 0.1651 0.7437; 0.5057 0.4151 0.7472; 0.3372 0.6709 0.2452; 0.3347 0.4953 0.4966; 0.3332 0.6697 0.7522; 0.6693 0.9995 0.9995; 0.8313 0.4117 0.2522; 0.8324 0.7540 0.9974; 0.6677 0.6685 0.2521", "N": "0.9967 0.0014 0.1860; 0.1637 0.2342 0.1855; 0.9951 0.1681 0.4361; 0.1492 0.4127 0.4482; 0.9988 0.0059 0.6857; 0.1505 0.2534 0.6851; 0.9987 0.1711 0.9365; 0.1786 0.4076 0.9385; 0.9971 0.5153 0.1920; 0.1535 0.7596 0.2047; 0.9844 0.6582 0.4428; 0.1501 0.9291 0.4333; 0.9973 0.4996 0.6946; 0.1518 0.7576 0.6992; 0.9973 0.6639 0.9241; 0.1524 0.9271 0.9337; 0.3346 0.0001 0.2099; 0.5028 0.2442 0.2077; 0.3312 0.1840 0.4410; 0.5185 0.4125 0.4374; 0.3328 0.9833 0.6963; 0.5142 0.2409 0.6773; 0.3249 0.1714 0.9437; 0.5001 0.4266 0.9454; 0.3457 0.4909 0.1880; 0.5048 0.7674 0.1783; 0.3482 0.6756 0.4476; 0.5168 0.9115 0.4387; 0.3199 0.4925 0.6955; 0.5148 0.7530 0.6876; 0.3408 0.6605 0.9555; 0.5017 0.9033 0.9292; 0.6698 0.0004 0.2023; 0.8328 0.2358 0.1824; 0.6720 0.1633 0.4412; 0.8321 0.4127 0.4539; 0.6697 0.9989 0.6874; 0.8339 0.2496 0.6880; 0.6754 0.1709 0.9265; 0.8176 0.4080 0.9338; 0.6567 0.4947 0.1805; 0.8436 0.7611 0.1987; 0.6702 0.6651 0.4529; 0.8357 0.9168 0.4432; 0.6809 0.5076 0.6870; 0.8339 0.7544 0.6898; 0.6591 0.6603 0.9339; 0.8470 0.9260 0.9266"}}, "run_times": ["one phase's search with PET-MAD, and its r²SCAN+rVV10 relaxations in our DFT code (96 atoms): 181 s on 4 vCPUs (AMD EPYC).", "one phase's search with PET-MAD, and its r²SCAN+rVV10 relaxations in our DFT code (96 atoms): 119 s on 8 vCPUs (AMD EPYC).", "one phase's r²SCAN+rVV10 relaxations in our DFT code as a clamped film, with starts and steps from PET-MAD (96 atoms): 73 s on 8 vCPUs (AMD EPYC).", "r²SCAN+rVV10 relaxations and responses to fields and strains, for 1 phase, in our DFT code (96 atoms): 4,321 s on 16 vCPUs (AMD EPYC).", "the phases relaxed again in r²SCAN, in our DFT code, with steps from PET-MAD (96 atoms): 100 s on 8 vCPUs (AMD EPYC).", "r²SCAN relaxations and responses to fields and strains, for 1 phase, in our DFT code (96 atoms): 86 s on one H100.", "the phases relaxed again in PBEsol, in our DFT code, with steps from PET-MAD (96 atoms): 43 s on 8 vCPUs (AMD EPYC).", "PBEsol relaxations and responses to fields and strains, for 1 phase, in our DFT code (96 atoms): 7,009 s on 16 vCPUs (AMD EPYC).", "the phases relaxed again in LDA, in our DFT code, with steps from PET-MAD (96 atoms): 59 s on 8 vCPUs (AMD EPYC).", "LDA relaxations and responses to fields and strains, for 1 phase, in our DFT code (96 atoms): 66 s on one H100.", "HSE06 single points in our DFT code, with a search for lower electronic states (96 atoms): 33 s on one H100."]}